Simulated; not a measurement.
{"formula": "SmRh2B2C", "space_group": "I4/mmm", "property": "orbital make-up of the electronic states", "method": {"name": "r²SCAN, with Löwdin's projections of the states", "program": "our DFT code", "known_error": "In our tests on 61 crystals, our DFT code and VASP agreed within 0.05 eV on a centre and 1 point on a share nine times in ten, but another choice of orbitals often changes a share by 10 to 60% of itself, and typically moves a centre by 0.1 eV, or by 0.3 for an early metal's d and 0.7 for a metal's p."}, "notes": ["Our DFT code projects the states on free atoms' orbitals, made orthogonal by Löwdin's method, and our own script averages over energy, so counts and shares are approximate.", "A shell's centre is the mean energy of the middle 80% of its filled states, over all its element's atoms, and its marks are the means around their 10% and 90% points. Its count includes its share of the bonds, so a formally empty shell has one too.", "Energies are from the Fermi level, and states are counted down to −12 eV, or −17 for Sm 5d, B 2p and C 2p. A shell may have gaps between its marks, so its centre is a mean and needn't be a level. Weight in a distant band can pull a mark far out, and the centre too.", "Densities of states are of both spins, and are converged to about 5%, except beside narrow peaks and in dips. Those at the Fermi level are averaged over about 0.1 eV, so beside a steep edge they take in its tail.", "The rest of the states lies in shells that aren't named, such as most elements' outer s, or in no orbital, as between the atoms. Most metals' empty p shells aren't projected on, so their neighbours' counts and shares take in part of that weight.", "The d shell of Sm is wide enough to take in part of the neighbours' states, so its weight in the filled states and at the Fermi level can be too high.", "The remaining notes are on the crystal's structure and ground state.", "Sm is calculated as trivalent, with its 4f electrons held in the core, so their moment and levels are left out. Its PAW file is pslibrary's, regenerated with an added f projector that was set by agreement with VASP."], "values": {"filled_shells": {"Sm 5d": {"electrons_per_atom": 1.8, "centre_eV": -3.08, "lower_mark_eV": -9.3, "upper_mark_eV": -0.5}, "Rh 4d": {"electrons_per_atom": 8.2, "centre_eV": -2.6, "lower_mark_eV": -5.4, "upper_mark_eV": -0.7}, "B 2p": {"electrons_per_atom": 2.4, "centre_eV": -4.44, "lower_mark_eV": -8.3, "upper_mark_eV": -1.7}, "C 2p": {"electrons_per_atom": 3.3, "centre_eV": -4.19, "lower_mark_eV": -9.0, "upper_mark_eV": -0.7}}, "states_at_the_fermi_level_per_eV_per_atom": 0.32, "mean_states_per_eV_per_atom_in_ranges_from_the_fermi_level": {"−1.5 to 0 eV": 0.81, "−0.3 to 0 eV": 0.4, "0 to 0.3 eV": 0.25, "0 to 1.5 eV": 0.19}, "shares_at_the_fermi_level_percent": {"Rh 4d": 48, "B 2p": 16, "C 2p": 15, "Sm 5d": 14, "the rest": 7}, "states_at_the_fermi_level_per_eV_per_atom_of_its_element": {"Sm 5d": 0.27, "Rh 4d": 0.47, "B 2p": 0.16, "C 2p": 0.28}}, "structure": {"cell": {"a": 3.815, "c": 10.283}, "sites": [["Sm", "2a", 0, 0, 0], ["Rh", "4d", 0, 0.5, 0.25], ["B", "4e", 0, 0, 0.3545], ["C", "2b", 0, 0, 0.5]], "relaxed_in": "r²SCAN", "starting_structure": "a calculated one from the Materials Project"}, "ground_state": {"method": "r²SCAN", "program": "our DFT code", "energy_above_hull_meV_per_atom": 0, "magnetic_order_without_4f_moments": "none"}, "notes_on_the_results": {"notes": ["Within 1.5 eV of the Fermi level the density of states, per eV and atom and averaged over about 0.1 eV, is highest (1.11) at −0.80 eV. It stays above half of that from −2.03 to −0.38 eV. Within 1.5 eV of the Fermi level it is lowest (0.15) at +0.70 eV."]}, "run_times": {"this_property": ["Our DFT code, r²SCAN single point with density of states (6 atoms, 10×10×10 k-mesh, 18×18×18 k-mesh for the density of states): 10 s on 16 vCPUs (AMD EPYC)."]}}